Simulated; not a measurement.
{"formula": "BaNi2Zn", "space_group": "Pmma", "property": "relaxed structure and formation energy", "method": {"name": "r²SCAN", "program": "dft", "known_error": "On alloys and other crystals with few anions or none in our tests, it missed measured formation enthalpies by 0.05 eV per atom and volumes by 1.5% on average. Its competing phases and elements may have used any of our builds. Put on one zero, their energies agreed within 0.13 meV per atom in nine of ten, but about one magnetic run in fifty ended in another state."}, "notes": ["A learned potential took the relaxation's first steps, and DFT finished it. No distortion of lower symmetry was looked for, except any that an order of spins or orbitals brings, so the crystal may be unstable against one.", "The hull is built from a list of measured and predicted phases of these elements, in the same method. Most of those were relaxed by a learned potential and then loosely by DFT, which in a few left the potential's cell as it was.", "In our tests the cohesive energies of 22 transition metals missed by 0.4 eV per atom on average, and a compound carries its elements' errors in proportion.", "The states at the Fermi level are averaged over about 0.1 eV.", "A label such as Ni1 counts that element's sites, in the structure's order.", "The formation energy is relative to bcc Ba, ferromagnetic fcc Ni and hcp Zn."], "caution": "Some of these results are doubtful; see the notes after them.", "structure": {"cell": {"a": 5.134, "b": 4.035, "c": 7.819}, "sites": [["Ba", "2e", 0.25, 0, 0.3185], ["Ni", "2b", 0, 0.5, 0], ["Ni", "2e", 0.25, 0, 0.9413], ["Zn", "2f", 0.25, 0.5, 0.7429]], "relaxed_in": "r²SCAN", "before_relaxation": {"source": "a calculated one, made by putting other elements into a structure from the Materials Project or the Crystallography Open Database and relaxing it with the learned potential PET-OMat", "space_group": "Pmma", "cell": {"a": 5.179, "b": 4.072, "c": 7.829}, "sites": [["Ba", "2e", 0.25, 0, 0.315], ["Ni", "2b", 0, 0.5, 0], ["Ni", "2e", 0.25, 0, 0.9333], ["Zn", "2f", 0.25, 0.5, 0.7339]]}}, "values": {"formation_energy_eV_per_atom": -0.124, "energy_above_hull_meV_per_atom": 18, "cohesive_energy_eV_per_atom": 3.33, "band_gap_eV": 0.0, "states_at_fermi_level_per_eV_per_atom": 0.61, "unenhanced_sommerfeld_coefficient_mJ_per_K2_per_mol_of_atoms": 1.45, "density_g_per_cm3": 6.56, "volume_Å3_per_atom": 20.25, "magnetic_order": "none", "list_of_orders": [{"order": "parallel spins (0.2 μB on Ni)", "energy_meV_per_magnetic_atom": -3.3}, {"order": "no moments", "energy_meV_per_magnetic_atom": 0}], "dimensions_of_bonding": 3, "is_polar": false, "nearest_neighbours_Å": {"Ni–Zn": 2.39, "Ni–Ni": 2.43, "Ba–Ni": 2.95}, "neighbours": {"Ba": "7 Ni (1 at 2.95, 2 at 3.27 and 4 at 3.45 Å), 4 Zn at 3.30 Å and 2 Ba at 3.83 Å", "Ni1": "2 Zn at 2.39 Å, 6 Ni (4 at 2.43 and 2 at 2.57 Å) and 4 Ba at 3.45 Å [icosahedron]", "Ni2": "6 Ni (4 at 2.43 and 2 at 2.73 Å), 2 Zn at 2.54 Å and 3 Ba (1 at 2.95 and 2 at 3.27 Å)", "Zn": "4 Ni (2 at 2.39 and 2 at 2.54 Å) and 4 Ba at 3.30 Å"}, "lowest_mixture_of_other_formulas": [{"formula": "NiZn", "space_group": "P4/mmm", "share_of_atoms": 0.375, "formation_energy_eV_per_atom": -0.254, "structure_is_from": "the Materials Project"}, {"formula": "Ba2Ni3", "space_group": "P-3m1", "share_of_atoms": 0.312, "formation_energy_eV_per_atom": -0.018, "structure_is_from": "OQMD"}, {"formula": "Ba2Ni2Zn", "space_group": "R-3m", "share_of_atoms": 0.312, "formation_energy_eV_per_atom": -0.113, "structure_is_from": "Alexandria"}], "energy_above_that_mixture_meV_per_atom": 12}, "notes_on_the_results": {"notes": ["The crystal lies 18 meV per atom above another structure of this formula, one from OQMD in space group R-3m. That structure has a formation energy of −0.142 eV per atom and 20.6 Å³ per atom, and is listed with 4 atoms in its primitive cell. On its own mesh of k-points, that structure's gap is zero in r²SCAN.", "This is the lowest state found from 19 collinear starts. The list's distances and energies, per Ni, are from rougher runs with fewer k-points, on the structure relaxed from parallel spins. With the two compared states relaxed and with the full k-points, the lowest of them loses its moments."]}, "run_times": {"relaxation_and_ground_state": ["The learned potential PET-OMat, first guess at the structure, which DFT may not use (8 atoms): 7 s on 4 vCPUs (Intel Xeon).", "r²SCAN single point, 24 runs: from 6 s (8 atoms, 210 k-points, light settings) to 3.0 min (16 atoms, 128 k-points, spin-polarised, light settings) on 4 vCPUs, summing to 17 min.", "r²SCAN single point, 6 runs (16 atoms, spin-polarised, light settings): from 7 s to 26 s (both of those: 112 k-points) on 16 vCPUs, summing to 75 s.", "r²SCAN relaxation (8 atoms, 240 k-points, 6 steps): 34 s on 4 vCPUs (Intel Xeon 6975P-C).", "r²SCAN relaxation (8 atoms, 560 k-points, 4 steps): 9 s on 16 vCPUs (AMD EPYC).", "r²SCAN single point with band energies (8 atoms, 280 k-points, bands at 240 k-points): 36 s on 4 vCPUs (Intel Xeon 6975P-C).", "Together these used 97 vCPU-minutes."]}}